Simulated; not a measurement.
{"formula": "YBi4S7", "space_group": "Cm", "property": "Bader charges", "method": {"name": "r²SCAN+rVV10, with Bader's analysis of the density", "program": "our DFT code", "known_error": "In our tests on over 100 crystals, our DFT code's and VASP's mean charges of an element differed by 0.01 e in the median, and by about 0.3 e at most, in perchlorates, where our DFT code's match a calculation with all the electrons."}, "notes": ["Sites are numbered by element in the order of the structure's list, and are given only where an element's atoms differ by 0.05 e or more.", "A Bader charge is not an oxidation state: in a salt it's usually smaller, and in an alloy it also counts how the atoms share the space.", "Our own script averages the atoms' charges, and gives any maximum of the density on a bond between two like atoms of a non-metal or metalloid to those atoms.", "Electrons between the atoms, as in an electride, count as an atom's unless the density has a maximum there.", "The values leave out spin–orbit coupling."], "structure": {"cell": {"a": 13.609, "b": 3.987, "c": 11.879, "beta": 107.48}, "sites": [["Y", "2a", 0, 0, 0], ["Bi", "2a", 0.1108, 0, 0.4334], ["Bi", "2a", 0.2416, 0, 0.8702], ["Bi", "2a", 0.4253, 0, 0.6021], ["Bi", "2a", 0.7957, 0, 0.2567], ["S", "2a", 0.0691, 0, 0.647], ["S", "2a", 0.1513, 0, 0.217], ["S", "2a", 0.3948, 0, 0.0752], ["S", "2a", 0.4487, 0, 0.3851], ["S", "2a", 0.613, 0, 0.9399], ["S", "2a", 0.7723, 0, 0.4734], ["S", "2a", 0.844, 0, 0.7917]], "relaxed_in": "r²SCAN+rVV10", "starting_structure": "a calculated one from the Alexandria database"}, "values": {"mean_charges_e": {"Y": 2.03, "Bi": 1.28, "S": -1.02}, "charges_of_unlike_sites_e": {"Bi1": 1.14, "Bi2": 1.38, "Bi3": 1.29, "Bi4": 1.31, "S1": -0.91, "S2": -1.01, "S3": -1.16, "S4": -0.89, "S5": -1.22, "S6": -0.89, "S7": -1.06}, "mean_basin_volumes_Å3": {"Y": 14.7, "Bi": 23.5, "S": 28.4}}, "ground_state": {"method": "r²SCAN+rVV10", "program": "our DFT code", "energy_above_hull_meV_per_atom": 75, "magnetic_order": "none"}, "notes_on_the_results": {"notes": ["The remaining notes are on the crystal's structure and ground state.", "The ground state's Fermi level lies about 0.6 eV above a gap of about 1.2 eV, with 1 electron between them for every 12 atoms."]}, "run_times": {"this_property": ["Our DFT code, r²SCAN+rVV10 single point with Bader charges (12 atoms, 400 k-points): 28 s on 16 vCPUs (AMD EPYC)."]}}